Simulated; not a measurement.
{"formula": "LaAuSnTe3", "space_group": "Cmcm", "property": "electric field gradients and quadrupole couplings", "method": {"name": "r²SCAN+rVV10", "program": "dft", "known_error": "These runs use's own PAW data, which differ from the ground state's."}, "notes": ["The gradients are for atoms at rest. Vzz is the tensor's principal value of largest size. A coupling is the size of eQVzz/h, for the isotope's tabulated quadrupole moment Q (Stone, IAEA, INDC(NDS)-0833, 2021). A site's number counts its element's sites in the structure's order.", "Spin–orbit coupling is left out, which can move the gradients at and beside Au, Sn and Te. In our tests it moved some heavy elements' by next to nothing, and Bi's in Bi₂Se₃ by over half.", "The remaining notes are on the crystal's structure and ground state.", "Without spin–orbit coupling, a narrow gap in r²SCAN+rVV10 of a compound of Sb, Te, Hg or Tl can be too wide as well as too narrow."], "structure": {"cell": {"a": 4.336, "b": 14.799, "c": 11.475}, "sites": [["La", "4a", 0, 0, 0], ["Au", "4c", 0, 0.474, 0.25], ["Sn", "4c", 0, 0.7724, 0.25], ["Te", "4c", 0, 0.0961, 0.25], ["Te", "8f", 0, 0.3478, 0.0694]], "relaxed_in": "r²SCAN+rVV10", "starting_structure": "a calculated one from the Open Quantum Materials Database"}, "values": {"sites": {"La": {"Vzz_1e21_V_per_m2": -5.4, "asymmetry": 0.27, "isotope": "139La", "quadrupole_coupling_size_MHz": 26.9, "highest_NQR_line_MHz": 5.72}, "Au": {"Vzz_1e21_V_per_m2": 4.26, "asymmetry": 0.66, "Vzz_axis": "along a", "isotope": "197Au", "quadrupole_coupling_size_MHz": 56.3, "highest_NQR_line_MHz": 30.1}, "Sn": {"Vzz_1e21_V_per_m2": 4.72, "asymmetry": 0.75}, "Te1": {"Vzz_1e21_V_per_m2": -34.0, "asymmetry": 0.18}, "Te2": {"Vzz_1e21_V_per_m2": 17.2, "asymmetry": 0.15}}}, "ground_state": {"method": "r²SCAN+rVV10", "program": "dft", "energy_above_hull_meV_per_atom": 104, "magnetic_order": "none"}, "notes_on_the_results": {"notes": ["By Löwdin's projections in the DFT code, Au's d orbitals hold 9.73 electrons, and dxy + dx²−y² − (dxz + dyz)/2 − dz² is −0.02, with z along the axis of Vzz. These counts move charge from anions to cations, so they compare only between sites with like neighbours, and to about 0.03 electron. A positive imbalance makes Vzz more positive, but uneven p orbitals, which aren't counted, often outweigh it.", "The gradient at Au is less sure than the known error says. Those of linear gold(I) were 11 to 38% too small, and those of square-planar gold(III) up to 1.9 mm/s off, most of all where the measured one is near zero."]}, "run_times": {"this_property": ["r²SCAN+rVV10 single point with electric field gradients (12 atoms, 120 k-points): 57 s on 4 vCPUs (Intel Xeon).", "r²SCAN+rVV10 single point (12 atoms, 120 k-points): 41 s on 4 vCPUs (AMD EPYC).", "Together these used 6.5 vCPU-minutes."]}}